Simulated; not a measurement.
{"film": "amorphous In–Ga–Zn oxide (In:Ga:Zn = 2:3:1)", "defect": "one added H", "method": "Plane-wave PAW DFT in VASP 6.6.1, with the potentials In_d, Ga_d_GW, Zn, O and H, at 450 eV, in a periodic amorphous cell of about 72 metal atoms, made self-consistent at the one k-point (¼, ¼, ¼). Each run begins with a rough one in PBEsol, which in a charged cell gives a BRMIX warning, as it starts from neutral atoms. Every run is a single point at a structure that r²SCAN relaxed in our DFT code, in a cell that a learned potential had quenched. A defect's structure is a minimum from a search about one site. It needn't be the lowest there, nor its charge the stable one. The cell has one defect for about 100 O, and a uniform background cancels any charge. Its O are matched to the perfect film's by the least movement, which also names any vacant site, and a distance from the defect is from the nearest of that site and its H. r²SCAN and LAK are meta-GGAs, and HSE06 is a screened hybrid. A shift is a core electron's binding energy, as XPS sees it, less its element's mean in the perfect cell. An initial-state shift has no hole, and is that of the depth of r²SCAN's 1s level, for the metals too. A shift with the hole comes from the cost in total energy of taking an electron from one atom's O 1s, In 3d, Ga 2p or Zn 2p shell and out of the cell, while the valence electrons relax, without spin, and the atoms and the other core electrons are held. That cost less the 1s level's depth is set against its mean over eight O, or two atoms of that metal, drawn at random from the perfect cell, and the difference is added to the initial-state shift. A defect's cell is aligned with the perfect one on the levels of the half of the atoms that lie furthest from the defect. The atoms described are any hydroxyl's O, the nearest metal to any H on metal and, where electrons are trapped, the nearby metal or pair of metals whose spheres gain most s electrons in r²SCAN. Beside an H, those must also match the metals that hold the electrons in our DFT code. If that leaves no O or no metal, the most changed one is added, which is that within 4 Å whose 1s level the defect moves most, up or down. In, Ga and Zn count as bonded to O within 2.65, 2.35 and 2.5 Å, and to H within 2.45, 2.2 and 2.25, and H to O within 1.3.", "film's_making": "The film is modelled by 8 cubic, periodic and stoichiometric cells of 174 atoms, with no surface and no hydrogen of their own. A learned potential cooled each from a melt, at 10 K/ps from 1,900 to 700 K, at no pressure. r²SCAN relaxed the cells to zero pressure, though a cube keeps a shear stress of about 1 GPa, and aged them: it put a vacancy (neutral, and +2) or a proton at each O, or a hydride beside each metal atom, relaxed, undid that and relaxed again, and kept any form that was over 0.04 eV lower with no O–O or metal–metal bond. A wider search can still find lower ones. A sputtered or ALD film isn't made so, and its structure may differ.", "known_errors": "An initial-state shift can have the wrong sign beside a defect: in our first 450 or so defects, r²SCAN's hole added 0.4 to 1.0 eV at a hydroxyl, and took 0.3 to 1.0 eV from a metal with trapped electrons, 0.2 ± 0.1 from a hydride's metal and 0.1 ± 0.2 from an O beside a vacancy. Beside a charged defect that was alone, with no free carriers, the shifts would be roughly 0.2 eV higher for each positive charge and lower for each negative one, which can be 100% of them, and that isn't added. The few drawn atoms leave the zero of the shifts with a hole unsure by about 0.04 eV, or 8% of a shift of 0.5 eV. In five defects' cells, a cutoff of 600 eV or four k-points moved r²SCAN's shifts by at most 0.01 eV, or 2% of their mean size. Between gases, such shifts were within about 5% of those of PySCF with all electrons, though each metal had only two or three gases. No larger cell was tried, and no second code has repeated a film.", "lab_check": "Against hydroxyls' measured O 1s shifts in eight crystalline hydroxides and oxyhydroxides, r²SCAN's were 14% (0.16 eV) off on average, mostly too small, which passes our bar of 25%. LAK's and HSE06's were 12% off. In amorphous InGaZnO₄, ZnGa₂O₄ and ZnAl₂O₄, seven separations of O 1s from a metal's line, less the same in that metal's own oxide, were 92% (0.23 eV) off in r²SCAN, which misses that bar, though the sources themselves scatter by 0.1 to 0.3 eV. The shifts of metal–metal bonds in GaSe and InSe had the right sign and were 33% too small, but are too few for a test. No shift at a vacancy or a hydride was checked.", "series": "XPS shifts: added H atoms in amorphous In–Ga–Zn oxide (In:Ga:Zn = 2:3:1)", "cell": {"name": "cell 3, site 137", "atoms_with_no_defect": "In24 Ga36 Zn12 O102", "side_Å": 12.95, "film's_density_g/cm³": 5.81}, "charge": "−1", "hydrogen_is": "a hydroxyl", "atoms_within_4_Å_of_the_defect_or_described_below,_by_their_numbers_in_this_cell,_xyz_in_Å": "H 174: 0.00 0.00 0.00; O 122: -0.01 0.21 0.95; O 132: -0.16 0.47 -2.14; Ga 36: -1.78 0.83 1.29; O 171: -2.54 -0.35 -0.15; In 2: 0.67 -1.57 2.07; O 114: -0.43 -2.62 0.53; O 137: -1.72 2.23 0.01; In 11: 2.35 1.13 1.05; O 134: 2.46 -1.12 1.02; In 14: -2.30 1.09 -1.82; O 113: 1.54 2.73 -0.09; Ga 33: -2.23 -2.25 0.22; Ga 27: -0.69 -1.11 -3.03; O 138: -1.00 -2.54 -1.99; Zn 65: -0.15 3.42 0.23; Zn 68: 2.88 -2.07 -0.57; O 109: -1.36 1.68 2.97; Ga 53: 0.87 1.57 -3.22; O 167: 1.28 0.08 3.49; Ga 41: 0.31 -3.60 -0.92; O 141: 1.78 -2.89 -1.88; O 172: -1.11 -1.18 3.59", "about_this_form": ["In r²SCAN this form's highest filled level lies over the conduction edge or within 0.3 eV of it, so in a larger cell the band may take its electrons.", "Its H is bonded as at charge +1, and metals nearby trap the two further electrons. Except in Ga-rich films with no In, such forms nearly always lie over their site's form at +1 in HSE06, even with the Fermi level at the conduction edge."], "atoms": [{"line": "O 1s of atom 122", "is": "a hydroxyl's O", "neighbours_(and_how_many_O_each_metal_has)": "Ga at 1.90 Å (5 O), In at 2.22 Å (6 O), In at 2.54 Å (4 O); H at 0.977 Å", "from_the_defect_Å": 0.98, "in_the_perfect_film": "Ga at 1.81 Å (5 O), In at 2.09 Å (6 O), In at 2.10 Å (5 O)", "moved_from_there_Å": 0.15, "initial-state_shift_in_r²SCAN_eV": 1.14, "of_which_the_change_from_the_perfect_film_eV": 1.52, "shift_with_the_hole_eV": {"r²SCAN": 1.67, "LAK": 1.78, "HSE06": 1.63}}, {"line": "In 3d of atom 11", "is": "a metal with a share of the trapped electrons", "neighbours": "O at 2.12, 2.18, 2.25 and 2.54 Å; nearest metal Zn at 3.33 Å", "from_the_defect_Å": 2.82, "in_the_perfect_film": "O at 2.06, 2.10, 2.13, 2.13 and 2.62 Å; nearest metal In at 3.20 Å", "moved_from_there_Å": 1.33, "s_electrons_gained_in_r²SCAN": 0.19, "initial-state_shift_in_r²SCAN_eV": 0.11, "of_which_the_change_from_the_perfect_film_eV": -0.26, "shift_with_the_hole_eV": {"r²SCAN": -1.33, "LAK": -1.37, "HSE06": -1.6}}], "other_atoms_within_4_Å": {"columns": "the atom (and its neighbours), its distance from the defect in Å, its initial-state shift in r²SCAN, and the change in that from the perfect film, in eV", "rows": ["O 132 (InGa2, was In2Ga2) 2.20 0.36 -0.41", "Ga 36 (5 O) 2.35 0.58 0.36", "O 171 (In2Ga2) 2.57 0.38 0.08", "In 2 (6 O) 2.69 0.01 0.38", "O 114 (InGa2) 2.71 -0.15 0.16", "O 137 (InGaZn2) 2.81 0.56 -0.06", "O 134 (In2Zn) 2.89 -0.26 0.03", "In 14 (6 O) 3.13 0.26 -0.21", "O 113 (InZn2) 3.13 -0.44 -0.14", "Ga 33 (4 O) 3.17 0.29 0.10", "Ga 27 (4 O) 3.30 -0.14 -0.14", "O 138 (InGa2) 3.38 -0.54 -0.01", "Zn 65 (4 O) 3.43 -0.01 0.00", "Zn 68 (3 O, was 4 O) 3.59 0.15 0.26", "O 109 (InGa3) 3.67 0.62 0.11", "Ga 53 (4 O) 3.69 0.11 -0.07", "O 167 (InGa2) 3.72 0.30 0.36", "Ga 41 (5 O) 3.73 -0.43 0.05", "O 141 (Ga2Zn) 3.88 0.07 0.25", "O 172 (InGa3) 3.94 0.44 0.14"]}, "initial-state_shifts_in_r²SCAN_of_the_cell's_101_O_other_than_a_hydroxyl's": {"mean_change_from_the_perfect_film_of_the_11_within_4_Å_eV": 0.05, "greatest_eV": {"here": 0.83, "at_the_same_sites_in_the_perfect_film": 0.82}, "number_over_+0.8_eV": {"here": 2, "at_the_same_sites_in_the_perfect_film": 3}}, "rough_addition_to_the_shifts_beside_the_defect_if_it_were_alone,_with_no_background_or_free_carriers,_as_a_point_charge_in_the_film's_calculated_static_permittivity_eV": -0.2, "mean_seconds_for_one_hole_on_16_vCPUs,_with_the_last_two_starting_from_r²SCAN's_orbitals": {"the start in PBEsol": 216, "r²SCAN": 338, "LAK": 398, "HSE06": 2409}, "run_times": ["r²SCAN ground state, with core levels and field gradients, in VASP, 2 runs (174 to 175 atoms): 539 to 784 s each on 16 vCPUs (AMD EPYC).", "single points with a core hole in r²SCAN, then LAK, then HSE06, in VASP, 2 runs (175 atoms): 3,132 to 3,593 s each on 16 vCPUs (AMD EPYC, Intel Xeon).", "LAK ground state, with core levels and field gradients, in VASP (175 atoms): 602 s on 16 vCPUs (AMD EPYC).", "HSE06 ground state, with core levels and field gradients, in VASP (175 atoms): 4,541 s on 16 vCPUs (AMD EPYC)."]}